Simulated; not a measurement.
{"series": "A molecule breaks one of a surface atom's bonds (the proton's relay: none; the surface: Si(111), with one H on each top Si atom; the site: 1; the bond: to *Si (a back bond); the atom's end groups: F₃; the atom's bonds to the solid: 1; the earlier steps: 2 × HF)", "what_changes": "the etchant", "about": "These values are gathered from the members' own records, and the series may have further members that aren't given here. A pair of members is compared in the methods that have both. The methods disagree on it if two put it in opposite orders, each by more than any stated margin, and it's otherwise too close to tell if one is within that margin. Signs are counted likewise. A percentage is null where the mean size is within the margin. Agreement between methods doesn't show that they're right.", "quantities": [{"quantity": "the barrier from the lowest earlier minimum on the surface to the saddle, in eV", "methods_and_checks": [{"for": ["F₂"], "about": "Plane-wave PAW DFT on slabs in the DFT code, with no zero-point terms. A learned potential proposed the structures, r²SCAN+rVV10 converged them, and any other method is a single point on those. Where 17 saddles from the same search were set against experiments, mostly for small molecules on silicon and metals, r²SCAN+rVV10's energy from the gas was off by 0.38 eV on average (70% of their mean size), and too low in 16. Against seven measured activation energies of eliminations from silanes, halodisilanes and germanes in the gas, r²SCAN+rVV10 with zero-point terms was off by 0.18 eV on average (8%), and missed our mark on the changes between like reactions (0.28 eV off, or about 100% of their mean size). On those molecules ωB97M-V (7%) and CCSD(T) (5%) met our marks. The highest step of one atom's removal didn't predict the measured activation energies of eight whole etches of Si and SiO₂, and missed our mark. Three of those, all by halogens or their atoms, had a stage for which no path to a stable product was found, and the other five were off by 0.8 eV on average (about 80%). RPBE has no dispersion term, so can put a state that dispersion binds, as it does a large adsorbed molecule, far too high. The methods' agreement is therefore also counted without it."}, {"for": ["HCl", "HF", "H₂O", "H₂O₂"], "about": "Plane-wave PAW DFT on slabs in the DFT code, with no zero-point terms. A learned potential proposed the structures, r²SCAN+rVV10 converged them, and any other method is a single point on those. Where 17 saddles from the same search were set against experiments, mostly for small molecules on silicon and metals, r²SCAN+rVV10's energy from the gas was off by 0.38 eV on average (70% of their mean size), and too low in 16. Against seven measured activation energies of eliminations from silanes, halodisilanes and germanes in the gas, r²SCAN+rVV10 with zero-point terms was off by 0.18 eV on average (8%), and missed our mark on the changes between like reactions (0.28 eV off, or about 100% of their mean size). On those molecules ωB97M-V (7%) and CCSD(T) (5%) met our marks. The highest step of one atom's removal didn't predict the measured activation energies of eight whole etches of Si and SiO₂, and missed our mark. Three of those, all by halogens or their atoms, had a stage for which no path to a stable product was found, and the other five were off by 0.8 eV on average (about 80%). RPBE has no dispersion term, so can put a state that dispersion binds, as it does a large adsorbed molecule, far too high. The methods' agreement is therefore also counted without it. A value “on a cluster” is a hybrid's on the slab, corrected to the named method on a cluster that is cut from it, and so isn't independent of that hybrid's."}], "members": [{"member": "F₂", "note": "No path was found. A search for the etchant's first reaction there has a record of its own. Earlier steps left its group in a pit, and the value includes the relief of any strain there."}, {"member": "HCl", "note": "Past the highest saddle the etchant's halogen is on another atom, and the named bond is still whole, so that saddle is another bond's. Earlier steps left its group in a pit, and the value includes the relief of any strain there. The surface after the step has H78 on the far side of Si45 from the bond that parted."}, {"member": "HF", "note": "Earlier steps left its group in a pit, and the value includes the relief of any strain there.", "r²SCAN+rVV10": 1.53, "CCSD(T) on a cluster": 1.88, "HSE06-D3(BJ)": 1.75, "rev-vdW-DF2": 1.56, "RPBE": 1.8, "ωB97M-V": 1.76}, {"member": "H₂O", "note": "Its own record lists a doubt. Earlier steps left its group in a pit, and the value includes the relief of any strain there.", "r²SCAN+rVV10": 1.56, "CCSD(T) on a cluster": 1.81, "HSE06-D3(BJ)": 1.6, "rev-vdW-DF2": 1.57, "RPBE": 1.78, "ωB97M-V": 1.75}, {"member": "H₂O₂", "note": "Its own record lists a doubt. A search for the etchant's first reaction there has a record of its own. Earlier steps left its group in a pit, and the value includes the relief of any strain there.", "r²SCAN+rVV10": 0.71, "HSE06-D3(BJ)": 1.14, "rev-vdW-DF2": 0.63, "RPBE": 0.92}], "agreement": {"margin": 0.03, "all methods but CCSD(T) on a cluster and RPBE": {"on_each_member's_sign": {"agree": 3, "disagree": 0}, "on_each_pair's_order": {"agree": 2, "disagree": 0, "too_close_to_tell": 1}}, "all methods": {"on_each_member's_sign": {"agree": 3, "disagree": 0}, "on_each_pair's_order": {"agree": 2, "disagree": 0, "too_close_to_tell": 1}}, "HSE06-D3(BJ) against r²SCAN+rVV10": {"on_each_member's_sign": {"agree": 3, "disagree": 0}, "on_each_pair's_order": {"agree": 2, "disagree": 0, "too_close_to_tell": 1}, "mean_difference": 0.23, "mean_absolute_difference_as_percent_of_the_mean_size": 18.2, "mean_absolute_difference_in_changes_between_members_as_percent_of_their_mean_size": 45.9}, "rev-vdW-DF2 against r²SCAN+rVV10": {"on_each_member's_sign": {"agree": 3, "disagree": 0}, "on_each_pair's_order": {"agree": 2, "disagree": 0, "too_close_to_tell": 1}, "mean_difference": -0.0133, "mean_absolute_difference_as_percent_of_the_mean_size": 3.2, "mean_absolute_difference_in_changes_between_members_as_percent_of_their_mean_size": 12.9}, "ωB97M-V against r²SCAN+rVV10": {"on_each_member's_sign": {"agree": 2, "disagree": 0}, "on_each_pair's_order": {"agree": 0, "disagree": 0, "too_close_to_tell": 1}, "mean_difference": 0.21, "mean_absolute_difference_as_percent_of_the_mean_size": 13.6, "mean_absolute_difference_in_changes_between_members_as_percent_of_their_mean_size": 133.3}, "RPBE against r²SCAN+rVV10": {"on_each_member's_sign": {"agree": 3, "disagree": 0}, "on_each_pair's_order": {"agree": 2, "disagree": 0, "too_close_to_tell": 1}, "mean_difference": 0.233, "mean_absolute_difference_as_percent_of_the_mean_size": 18.4, "mean_absolute_difference_in_changes_between_members_as_percent_of_their_mean_size": 7.1}, "CCSD(T) on a cluster against r²SCAN+rVV10": {"on_each_member's_sign": {"agree": 2, "disagree": 0}, "on_each_pair's_order": {"agree": 0, "disagree": 0, "too_close_to_tell": 1}, "mean_difference": 0.3, "mean_absolute_difference_as_percent_of_the_mean_size": 19.4, "mean_absolute_difference_in_changes_between_members_as_percent_of_their_mean_size": 333.3}}}, {"quantity": "the largest rise on the whole way from the reactants to the products, any desorption included, in eV", "methods_and_checks": [{"for": ["F₂"], "about": "Plane-wave PAW DFT on slabs in the DFT code, with no zero-point terms. A learned potential proposed the structures, r²SCAN+rVV10 converged them, and any other method is a single point on those. Where 17 saddles from the same search were set against experiments, mostly for small molecules on silicon and metals, r²SCAN+rVV10's energy from the gas was off by 0.38 eV on average (70% of their mean size), and too low in 16. Against seven measured activation energies of eliminations from silanes, halodisilanes and germanes in the gas, r²SCAN+rVV10 with zero-point terms was off by 0.18 eV on average (8%), and missed our mark on the changes between like reactions (0.28 eV off, or about 100% of their mean size). On those molecules ωB97M-V (7%) and CCSD(T) (5%) met our marks. The highest step of one atom's removal didn't predict the measured activation energies of eight whole etches of Si and SiO₂, and missed our mark. Three of those, all by halogens or their atoms, had a stage for which no path to a stable product was found, and the other five were off by 0.8 eV on average (about 80%). RPBE has no dispersion term, so can put a state that dispersion binds, as it does a large adsorbed molecule, far too high. The methods' agreement is therefore also counted without it."}, {"for": ["HCl", "HF", "H₂O", "H₂O₂"], "about": "Plane-wave PAW DFT on slabs in the DFT code, with no zero-point terms. A learned potential proposed the structures, r²SCAN+rVV10 converged them, and any other method is a single point on those. Where 17 saddles from the same search were set against experiments, mostly for small molecules on silicon and metals, r²SCAN+rVV10's energy from the gas was off by 0.38 eV on average (70% of their mean size), and too low in 16. Against seven measured activation energies of eliminations from silanes, halodisilanes and germanes in the gas, r²SCAN+rVV10 with zero-point terms was off by 0.18 eV on average (8%), and missed our mark on the changes between like reactions (0.28 eV off, or about 100% of their mean size). On those molecules ωB97M-V (7%) and CCSD(T) (5%) met our marks. The highest step of one atom's removal didn't predict the measured activation energies of eight whole etches of Si and SiO₂, and missed our mark. Three of those, all by halogens or their atoms, had a stage for which no path to a stable product was found, and the other five were off by 0.8 eV on average (about 80%). RPBE has no dispersion term, so can put a state that dispersion binds, as it does a large adsorbed molecule, far too high. The methods' agreement is therefore also counted without it. A value “on a cluster” is a hybrid's on the slab, corrected to the named method on a cluster that is cut from it, and so isn't independent of that hybrid's."}], "members": [{"member": "F₂", "note": "No path was found. A search for the etchant's first reaction there has a record of its own. Earlier steps left its group in a pit, and the value includes the relief of any strain there."}, {"member": "HCl", "note": "Past the highest saddle the etchant's halogen is on another atom, and the named bond is still whole, so that saddle is another bond's. Earlier steps left its group in a pit, and the value includes the relief of any strain there. The surface after the step has H78 on the far side of Si45 from the bond that parted."}, {"member": "HF", "note": "Earlier steps left its group in a pit, and the value includes the relief of any strain there.", "r²SCAN+rVV10": 1.53, "CCSD(T) on a cluster": 1.88, "HSE06-D3(BJ)": 1.75, "rev-vdW-DF2": 1.56, "RPBE": 1.8, "ωB97M-V": 1.76}, {"member": "H₂O", "note": "Its own record lists a doubt. Earlier steps left its group in a pit, and the value includes the relief of any strain there.", "r²SCAN+rVV10": 1.56, "CCSD(T) on a cluster": 1.81, "HSE06-D3(BJ)": 1.6, "rev-vdW-DF2": 1.57, "RPBE": 1.78, "ωB97M-V": 1.75}, {"member": "H₂O₂", "note": "Its own record lists a doubt. A search for the etchant's first reaction there has a record of its own. Earlier steps left its group in a pit, and the value includes the relief of any strain there.", "r²SCAN+rVV10": 0.71, "HSE06-D3(BJ)": 1.14, "rev-vdW-DF2": 0.63, "RPBE": 1.0}], "agreement": {"margin": 0.03, "all methods but CCSD(T) on a cluster and RPBE": {"on_each_member's_sign": {"agree": 3, "disagree": 0}, "on_each_pair's_order": {"agree": 2, "disagree": 0, "too_close_to_tell": 1}}, "all methods": {"on_each_member's_sign": {"agree": 3, "disagree": 0}, "on_each_pair's_order": {"agree": 2, "disagree": 0, "too_close_to_tell": 1}}, "HSE06-D3(BJ) against r²SCAN+rVV10": {"on_each_member's_sign": {"agree": 3, "disagree": 0}, "on_each_pair's_order": {"agree": 2, "disagree": 0, "too_close_to_tell": 1}, "mean_difference": 0.23, "mean_absolute_difference_as_percent_of_the_mean_size": 18.2, "mean_absolute_difference_in_changes_between_members_as_percent_of_their_mean_size": 45.9}, "rev-vdW-DF2 against r²SCAN+rVV10": {"on_each_member's_sign": {"agree": 3, "disagree": 0}, "on_each_pair's_order": {"agree": 2, "disagree": 0, "too_close_to_tell": 1}, "mean_difference": -0.0133, "mean_absolute_difference_as_percent_of_the_mean_size": 3.2, "mean_absolute_difference_in_changes_between_members_as_percent_of_their_mean_size": 12.9}, "ωB97M-V against r²SCAN+rVV10": {"on_each_member's_sign": {"agree": 2, "disagree": 0}, "on_each_pair's_order": {"agree": 0, "disagree": 0, "too_close_to_tell": 1}, "mean_difference": 0.21, "mean_absolute_difference_as_percent_of_the_mean_size": 13.6, "mean_absolute_difference_in_changes_between_members_as_percent_of_their_mean_size": 133.3}, "RPBE against r²SCAN+rVV10": {"on_each_member's_sign": {"agree": 3, "disagree": 0}, "on_each_pair's_order": {"agree": 2, "disagree": 0, "too_close_to_tell": 1}, "mean_difference": 0.26, "mean_absolute_difference_as_percent_of_the_mean_size": 20.5, "mean_absolute_difference_in_changes_between_members_as_percent_of_their_mean_size": 8.2}, "CCSD(T) on a cluster against r²SCAN+rVV10": {"on_each_member's_sign": {"agree": 2, "disagree": 0}, "on_each_pair's_order": {"agree": 0, "disagree": 0, "too_close_to_tell": 1}, "mean_difference": 0.3, "mean_absolute_difference_as_percent_of_the_mean_size": 19.4, "mean_absolute_difference_in_changes_between_members_as_percent_of_their_mean_size": 333.3}}}, {"quantity": "the saddle's energy from the gas, in eV", "methods_and_checks": [{"for": ["F₂"], "about": "Plane-wave PAW DFT on slabs in the DFT code, with no zero-point terms. A learned potential proposed the structures, r²SCAN+rVV10 converged them, and any other method is a single point on those. Where 17 saddles from the same search were set against experiments, mostly for small molecules on silicon and metals, r²SCAN+rVV10's energy from the gas was off by 0.38 eV on average (70% of their mean size), and too low in 16. Against seven measured activation energies of eliminations from silanes, halodisilanes and germanes in the gas, r²SCAN+rVV10 with zero-point terms was off by 0.18 eV on average (8%), and missed our mark on the changes between like reactions (0.28 eV off, or about 100% of their mean size). On those molecules ωB97M-V (7%) and CCSD(T) (5%) met our marks. The highest step of one atom's removal didn't predict the measured activation energies of eight whole etches of Si and SiO₂, and missed our mark. Three of those, all by halogens or their atoms, had a stage for which no path to a stable product was found, and the other five were off by 0.8 eV on average (about 80%). RPBE has no dispersion term, so can put a state that dispersion binds, as it does a large adsorbed molecule, far too high. The methods' agreement is therefore also counted without it."}, {"for": ["HCl", "HF", "H₂O", "H₂O₂"], "about": "Plane-wave PAW DFT on slabs in the DFT code, with no zero-point terms. A learned potential proposed the structures, r²SCAN+rVV10 converged them, and any other method is a single point on those. Where 17 saddles from the same search were set against experiments, mostly for small molecules on silicon and metals, r²SCAN+rVV10's energy from the gas was off by 0.38 eV on average (70% of their mean size), and too low in 16. Against seven measured activation energies of eliminations from silanes, halodisilanes and germanes in the gas, r²SCAN+rVV10 with zero-point terms was off by 0.18 eV on average (8%), and missed our mark on the changes between like reactions (0.28 eV off, or about 100% of their mean size). On those molecules ωB97M-V (7%) and CCSD(T) (5%) met our marks. The highest step of one atom's removal didn't predict the measured activation energies of eight whole etches of Si and SiO₂, and missed our mark. Three of those, all by halogens or their atoms, had a stage for which no path to a stable product was found, and the other five were off by 0.8 eV on average (about 80%). RPBE has no dispersion term, so can put a state that dispersion binds, as it does a large adsorbed molecule, far too high. The methods' agreement is therefore also counted without it. A value “on a cluster” is a hybrid's on the slab, corrected to the named method on a cluster that is cut from it, and so isn't independent of that hybrid's."}], "members": [{"member": "F₂", "note": "No path was found. A search for the etchant's first reaction there has a record of its own. Earlier steps left its group in a pit, and the value includes the relief of any strain there."}, {"member": "HCl", "note": "Past the highest saddle the etchant's halogen is on another atom, and the named bond is still whole, so that saddle is another bond's. Earlier steps left its group in a pit, and the value includes the relief of any strain there. The surface after the step has H78 on the far side of Si45 from the bond that parted."}, {"member": "HF", "note": "Earlier steps left its group in a pit, and the value includes the relief of any strain there.", "r²SCAN+rVV10": 1.28, "CCSD(T) on a cluster": 1.67, "HSE06-D3(BJ)": 1.54, "rev-vdW-DF2": 1.35, "RPBE": 1.77, "ωB97M-V": 1.54}, {"member": "H₂O", "note": "Its own record lists a doubt. Earlier steps left its group in a pit, and the value includes the relief of any strain there.", "r²SCAN+rVV10": 1.34, "CCSD(T) on a cluster": 1.6, "HSE06-D3(BJ)": 1.41, "rev-vdW-DF2": 1.37, "RPBE": 1.8, "ωB97M-V": 1.53}, {"member": "H₂O₂", "note": "Its own record lists a doubt. A search for the etchant's first reaction there has a record of its own. Earlier steps left its group in a pit, and the value includes the relief of any strain there.", "r²SCAN+rVV10": 0.41, "HSE06-D3(BJ)": 0.89, "rev-vdW-DF2": 0.37, "RPBE": 1.0}], "agreement": {"margin": 0.03, "all methods but CCSD(T) on a cluster and RPBE": {"on_each_member's_sign": {"agree": 3, "disagree": 0}, "on_each_pair's_order": {"agree": 2, "disagree": 1}}, "all methods": {"on_each_member's_sign": {"agree": 3, "disagree": 0}, "on_each_pair's_order": {"agree": 2, "disagree": 1}}, "HSE06-D3(BJ) against r²SCAN+rVV10": {"on_each_member's_sign": {"agree": 3, "disagree": 0}, "on_each_pair's_order": {"agree": 2, "disagree": 1}, "mean_difference": 0.27, "mean_absolute_difference_as_percent_of_the_mean_size": 26.7, "mean_absolute_difference_in_changes_between_members_as_percent_of_their_mean_size": 44.1}, "rev-vdW-DF2 against r²SCAN+rVV10": {"on_each_member's_sign": {"agree": 3, "disagree": 0}, "on_each_pair's_order": {"agree": 2, "disagree": 0, "too_close_to_tell": 1}, "mean_difference": 0.02, "mean_absolute_difference_as_percent_of_the_mean_size": 4.6, "mean_absolute_difference_in_changes_between_members_as_percent_of_their_mean_size": 11.8}, "ωB97M-V against r²SCAN+rVV10": {"on_each_member's_sign": {"agree": 2, "disagree": 0}, "on_each_pair's_order": {"agree": 0, "disagree": 0, "too_close_to_tell": 1}, "mean_difference": 0.225, "mean_absolute_difference_as_percent_of_the_mean_size": 17.2, "mean_absolute_difference_in_changes_between_members_as_percent_of_their_mean_size": 116.7}, "RPBE against r²SCAN+rVV10": {"on_each_member's_sign": {"agree": 3, "disagree": 0}, "on_each_pair's_order": {"agree": 2, "disagree": 0, "too_close_to_tell": 1}, "mean_difference": 0.513, "mean_absolute_difference_as_percent_of_the_mean_size": 50.8, "mean_absolute_difference_in_changes_between_members_as_percent_of_their_mean_size": 14.0}, "CCSD(T) on a cluster against r²SCAN+rVV10": {"on_each_member's_sign": {"agree": 2, "disagree": 0}, "on_each_pair's_order": {"agree": 0, "disagree": 1}, "mean_difference": 0.325, "mean_absolute_difference_as_percent_of_the_mean_size": 24.8, "mean_absolute_difference_in_changes_between_members_as_percent_of_their_mean_size": 216.7}}}, {"quantity": "the reaction energy, in eV", "methods_and_checks": [{"for": ["F₂"], "about": "Plane-wave PAW DFT on slabs in the DFT code, with no zero-point terms. A learned potential proposed the structures, r²SCAN+rVV10 converged them, and any other method is a single point on those. Where 17 saddles from the same search were set against experiments, mostly for small molecules on silicon and metals, r²SCAN+rVV10's energy from the gas was off by 0.38 eV on average (70% of their mean size), and too low in 16. Against seven measured activation energies of eliminations from silanes, halodisilanes and germanes in the gas, r²SCAN+rVV10 with zero-point terms was off by 0.18 eV on average (8%), and missed our mark on the changes between like reactions (0.28 eV off, or about 100% of their mean size). On those molecules ωB97M-V (7%) and CCSD(T) (5%) met our marks. The highest step of one atom's removal didn't predict the measured activation energies of eight whole etches of Si and SiO₂, and missed our mark. Three of those, all by halogens or their atoms, had a stage for which no path to a stable product was found, and the other five were off by 0.8 eV on average (about 80%). RPBE has no dispersion term, so can put a state that dispersion binds, as it does a large adsorbed molecule, far too high. The methods' agreement is therefore also counted without it."}, {"for": ["HCl", "HF", "H₂O", "H₂O₂"], "about": "Plane-wave PAW DFT on slabs in the DFT code, with no zero-point terms. A learned potential proposed the structures, r²SCAN+rVV10 converged them, and any other method is a single point on those. Where 17 saddles from the same search were set against experiments, mostly for small molecules on silicon and metals, r²SCAN+rVV10's energy from the gas was off by 0.38 eV on average (70% of their mean size), and too low in 16. Against seven measured activation energies of eliminations from silanes, halodisilanes and germanes in the gas, r²SCAN+rVV10 with zero-point terms was off by 0.18 eV on average (8%), and missed our mark on the changes between like reactions (0.28 eV off, or about 100% of their mean size). On those molecules ωB97M-V (7%) and CCSD(T) (5%) met our marks. The highest step of one atom's removal didn't predict the measured activation energies of eight whole etches of Si and SiO₂, and missed our mark. Three of those, all by halogens or their atoms, had a stage for which no path to a stable product was found, and the other five were off by 0.8 eV on average (about 80%). RPBE has no dispersion term, so can put a state that dispersion binds, as it does a large adsorbed molecule, far too high. The methods' agreement is therefore also counted without it. A value “on a cluster” is a hybrid's on the slab, corrected to the named method on a cluster that is cut from it, and so isn't independent of that hybrid's."}], "members": [{"member": "F₂", "note": "Its own record lists a doubt. A search for the etchant's first reaction there has a record of its own. Earlier steps left its group in a pit, and the value includes the relief of any strain there.", "r²SCAN+rVV10": -8.12, "HSE06-D3(BJ)": -7.89, "rev-vdW-DF2": -7.73, "RPBE": -7.9, "ωB97M-V": -8.16}, {"member": "HCl", "note": "Its own record lists a doubt. Earlier steps left its group in a pit, and the value includes the relief of any strain there. It's to the lowest product found. The path's own is -0.37 eV in r²SCAN+rVV10.", "r²SCAN+rVV10": -1.17, "CCSD(T) on a cluster": -1.17, "HSE06-D3(BJ)": -1.06, "rev-vdW-DF2": -1.08, "RPBE": -1.52, "ωB97M-V": -1.16}, {"member": "HF", "note": "Earlier steps left its group in a pit, and the value includes the relief of any strain there.", "r²SCAN+rVV10": -1.73, "CCSD(T) on a cluster": -1.78, "HSE06-D3(BJ)": -1.55, "rev-vdW-DF2": -1.59, "RPBE": -1.99, "ωB97M-V": -1.7}, {"member": "H₂O", "note": "Its own record lists a doubt. Earlier steps left its group in a pit, and the value includes the relief of any strain there.", "r²SCAN+rVV10": -1.36, "CCSD(T) on a cluster": -1.41, "HSE06-D3(BJ)": -1.22, "rev-vdW-DF2": -1.25, "RPBE": -1.63, "ωB97M-V": -1.36}, {"member": "H₂O₂", "note": "Its own record lists a doubt. A search for the etchant's first reaction there has a record of its own. Earlier steps left its group in a pit, and the value includes the relief of any strain there.", "r²SCAN+rVV10": -5.24, "CCSD(T) on a cluster": -5.35, "HSE06-D3(BJ)": -5.01, "rev-vdW-DF2": -4.93, "RPBE": -5.05, "ωB97M-V on a cluster": -5.26}], "agreement": {"margin": 0.03, "all methods but RPBE and CCSD(T) on a cluster and ωB97M-V on a cluster": {"on_each_member's_sign": {"agree": 5, "disagree": 0}, "on_each_pair's_order": {"agree": 10, "disagree": 0}}, "all methods": {"on_each_member's_sign": {"agree": 5, "disagree": 0}, "on_each_pair's_order": {"agree": 10, "disagree": 0}}, "HSE06-D3(BJ) against r²SCAN+rVV10": {"on_each_member's_sign": {"agree": 5, "disagree": 0}, "on_each_pair's_order": {"agree": 10, "disagree": 0}, "mean_difference": 0.178, "mean_absolute_difference_as_percent_of_the_mean_size": 5.1, "mean_absolute_difference_in_changes_between_members_as_percent_of_their_mean_size": 1.9}, "rev-vdW-DF2 against r²SCAN+rVV10": {"on_each_member's_sign": {"agree": 5, "disagree": 0}, "on_each_pair's_order": {"agree": 10, "disagree": 0}, "mean_difference": 0.208, "mean_absolute_difference_as_percent_of_the_mean_size": 5.9, "mean_absolute_difference_in_changes_between_members_as_percent_of_their_mean_size": 4.5}, "ωB97M-V against r²SCAN+rVV10": {"on_each_member's_sign": {"agree": 4, "disagree": 0}, "on_each_pair's_order": {"agree": 6, "disagree": 0}, "mean_difference": 0.0, "mean_absolute_difference_as_percent_of_the_mean_size": 0.6, "mean_absolute_difference_in_changes_between_members_as_percent_of_their_mean_size": 1.0}, "RPBE against r²SCAN+rVV10": {"on_each_member's_sign": {"agree": 5, "disagree": 0}, "on_each_pair's_order": {"agree": 10, "disagree": 0}, "mean_difference": -0.094, "mean_absolute_difference_as_percent_of_the_mean_size": 7.3, "mean_absolute_difference_in_changes_between_members_as_percent_of_their_mean_size": 9.0}, "CCSD(T) on a cluster against r²SCAN+rVV10": {"on_each_member's_sign": {"agree": 4, "disagree": 0}, "on_each_pair's_order": {"agree": 6, "disagree": 0}, "mean_difference": -0.0525, "mean_absolute_difference_as_percent_of_the_mean_size": 2.2, "mean_absolute_difference_in_changes_between_members_as_percent_of_their_mean_size": 2.6}}}, {"quantity": "the adsorption energy, in eV", "methods_and_checks": ["Plane-wave PAW DFT on slabs in the DFT code, with no zero-point terms. A learned potential proposed the structures, r²SCAN+rVV10 converged them, and any other method is a single point on those. Where 17 saddles from the same search were set against experiments, mostly for small molecules on silicon and metals, r²SCAN+rVV10's energy from the gas was off by 0.38 eV on average (70% of their mean size), and too low in 16. Against seven measured activation energies of eliminations from silanes, halodisilanes and germanes in the gas, r²SCAN+rVV10 with zero-point terms was off by 0.18 eV on average (8%), and missed our mark on the changes between like reactions (0.28 eV off, or about 100% of their mean size). On those molecules ωB97M-V (7%) and CCSD(T) (5%) met our marks. The highest step of one atom's removal didn't predict the measured activation energies of eight whole etches of Si and SiO₂, and missed our mark. Three of those, all by halogens or their atoms, had a stage for which no path to a stable product was found, and the other five were off by 0.8 eV on average (about 80%). RPBE has no dispersion term, so can put a state that dispersion binds, as it does a large adsorbed molecule, far too high. The methods' agreement is therefore also counted without it. A value “on a cluster” is a hybrid's on the slab, corrected to the named method on a cluster that is cut from it, and so isn't independent of that hybrid's."], "members": [{"member": "HCl", "note": "Its own record lists a doubt. Earlier steps left its group in a pit, and the value includes the relief of any strain there. The surface after the step has H78 on the far side of Si45 from the bond that parted.", "r²SCAN+rVV10": -0.19, "CCSD(T) on a cluster": -0.2, "HSE06-D3(BJ)": -0.23, "rev-vdW-DF2": -0.19, "RPBE": 0.0, "ωB97M-V": -0.2}, {"member": "HF", "note": "Earlier steps left its group in a pit, and the value includes the relief of any strain there.", "r²SCAN+rVV10": -0.25, "CCSD(T) on a cluster": -0.21, "HSE06-D3(BJ)": -0.21, "rev-vdW-DF2": -0.21, "RPBE": -0.03, "ωB97M-V": -0.23}, {"member": "H₂O", "note": "Its own record lists a doubt. Earlier steps left its group in a pit, and the value includes the relief of any strain there.", "r²SCAN+rVV10": -0.22, "CCSD(T) on a cluster": -0.21, "HSE06-D3(BJ)": -0.19, "rev-vdW-DF2": -0.19, "RPBE": 0.02, "ωB97M-V": -0.22}, {"member": "H₂O₂", "note": "Its own record lists a doubt. A search for the etchant's first reaction there has a record of its own. Earlier steps left its group in a pit, and the value includes the relief of any strain there.", "r²SCAN+rVV10": -0.31, "CCSD(T) on a cluster": -0.26, "HSE06-D3(BJ)": -0.25, "rev-vdW-DF2": -0.26, "RPBE": 0.08, "ωB97M-V on a cluster": -0.27}], "agreement": {"margin": 0.03, "all methods but CCSD(T) on a cluster and RPBE and ωB97M-V on a cluster": {"on_each_member's_sign": {"agree": 4, "disagree": 0}, "on_each_pair's_order": {"agree": 2, "disagree": 0, "too_close_to_tell": 4}}, "all methods": {"on_each_member's_sign": {"agree": 0, "disagree": 1, "too_close_to_tell": 3}, "on_each_pair's_order": {"agree": 0, "disagree": 3, "too_close_to_tell": 3}}, "HSE06-D3(BJ) against r²SCAN+rVV10": {"on_each_member's_sign": {"agree": 4, "disagree": 0}, "on_each_pair's_order": {"agree": 2, "disagree": 0, "too_close_to_tell": 4}, "mean_difference": 0.0225, "mean_absolute_difference_as_percent_of_the_mean_size": 17.5, "mean_absolute_difference_in_changes_between_members_as_percent_of_their_mean_size": 79.5}, "rev-vdW-DF2 against r²SCAN+rVV10": {"on_each_member's_sign": {"agree": 4, "disagree": 0}, "on_each_pair's_order": {"agree": 3, "disagree": 0, "too_close_to_tell": 3}, "mean_difference": 0.03, "mean_absolute_difference_as_percent_of_the_mean_size": 12.4, "mean_absolute_difference_in_changes_between_members_as_percent_of_their_mean_size": 41.0}, "ωB97M-V against r²SCAN+rVV10": {"on_each_member's_sign": {"agree": 3, "disagree": 0}, "on_each_pair's_order": {"agree": 0, "disagree": 0, "too_close_to_tell": 3}, "mean_difference": 0.00333, "mean_absolute_difference_as_percent_of_the_mean_size": 4.5, "mean_absolute_difference_in_changes_between_members_as_percent_of_their_mean_size": 50.0}, "CCSD(T) on a cluster against r²SCAN+rVV10": {"on_each_member's_sign": {"agree": 4, "disagree": 0}, "on_each_pair's_order": {"agree": 3, "disagree": 0, "too_close_to_tell": 3}, "mean_difference": 0.0225, "mean_absolute_difference_as_percent_of_the_mean_size": 11.3, "mean_absolute_difference_in_changes_between_members_as_percent_of_their_mean_size": 53.8}, "RPBE against r²SCAN+rVV10": {"on_each_member's_sign": {"agree": 0, "disagree": 1, "too_close_to_tell": 3}, "on_each_pair's_order": {"agree": 0, "disagree": 3, "too_close_to_tell": 3}, "mean_difference": 0.26, "mean_absolute_difference_as_percent_of_the_mean_size": 107.2, "mean_absolute_difference_in_changes_between_members_as_percent_of_their_mean_size": 159.0}}}]}